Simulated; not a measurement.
{"formula": "Sc3Zn2", "space_group": "P4/mmm", "property": "orbital make-up of the electronic states", "method": {"name": "r²SCAN, with Löwdin's projections of the states", "program": "our DFT code", "known_error": "In our tests on 61 crystals, our DFT code and VASP agreed within 0.05 eV on a centre and 1 point on a share nine times in ten, but another choice of orbitals often changes a share by 10 to 60% of itself, and typically moves a centre by 0.1 eV, or by 0.3 for an early metal's d and 0.7 for a metal's p."}, "notes": ["Our DFT code projects the states on free atoms' orbitals, made orthogonal by Löwdin's method, and our own script averages over energy, so counts and shares are approximate.", "A shell's centre is the mean energy of the middle 80% of its filled states, over all its element's atoms, and its marks are the means around their 10% and 90% points. Its count includes its share of the bonds, so a formally empty shell has one too.", "In our tests against measurement (in arXiv:1505.05245 and arXiv:2007.11150), r²SCAN put the d states of Zn and Cd 1.6 to 3.2 eV too high.", "Energies are from the Fermi level, and states are counted down to −17 eV. A shell may have gaps between its marks, so its centre is a mean and needn't be a level. Weight in a distant band can pull a mark far out, and the centre too.", "Densities of states are of both spins, and are converged to about 5%, except beside narrow peaks and in dips. Those at the Fermi level are averaged over about 0.1 eV, so beside a steep edge they take in its tail.", "The rest of the states lies in shells that aren't named, such as most elements' outer s, or in no orbital, as between the atoms. Most metals' empty p shells aren't projected on, so their neighbours' counts and shares take in part of that weight.", "The d shell of Sc is wide enough to take in part of the neighbours' states, so its weight in the filled states and at the Fermi level can be too high.", "The remaining notes are on the crystal's structure and ground state.", "r²SCAN can give a metal moments that are too large, or that the real one lacks, and can choose the wrong order."], "caution": "The crystal's structure or ground state is in some doubt; see the notes after the results.", "structure": {"cell": {"a": 3.329, "c": 17.935}, "sites": [["Sc", "1a", 0, 0, 0], ["Sc", "1d", 0.5, 0.5, 0.5], ["Sc", "2g", 0, 0, 0.1856], ["Sc", "2g", 0, 0, 0.3721], ["Zn", "2h", 0.5, 0.5, 0.0931], ["Zn", "2h", 0.5, 0.5, 0.2796]], "relaxed_in": "r²SCAN", "starting_structure": "a calculated one from the Alexandria database"}, "values": {"filled_shells": {"Sc 3d": {"electrons_per_atom": 2.1, "centre_eV": -1.3, "lower_mark_eV": -4.0, "upper_mark_eV": -0.2}, "Zn 3d": {"electrons_per_atom": 9.9, "centre_eV": -7.23, "lower_mark_eV": -7.4, "upper_mark_eV": -7.1}}, "states_at_the_fermi_level_per_eV_per_atom": 0.8, "mean_states_per_eV_per_atom_in_ranges_from_the_fermi_level": {"−1.5 to 0 eV": 0.78, "−0.3 to 0 eV": 0.78, "0 to 0.3 eV": 0.89, "0 to 1.5 eV": 0.93}, "shares_at_the_fermi_level_percent": {"Sc 3d": 80, "Zn 3d": 1, "the rest": 19}, "states_at_the_fermi_level_per_eV_per_atom_of_its_element": {"Sc 3d": 1.06, "Zn 3d": 0.02}}, "ground_state": {"method": "r²SCAN", "program": "our DFT code", "energy_above_hull_meV_per_atom": 29, "magnetic_order": "ferromagnetic", "kind_of_order_is_decided_in_this_method": false}, "notes_on_the_results": {"notes": ["Within 1.5 eV of the Fermi level the density of states, per eV and atom and averaged over about 0.1 eV, is highest (1.36) at +1.30 eV. Within 1.5 eV of the Fermi level it is lowest (0.55) at +0.60 eV.", "The remaining notes are on the crystal's structure and ground state.", "The magnetic order is undecided, since the lowest states are too close to rank with confidence."]}, "run_times": {"this_property": ["Our DFT code, r²SCAN single point with density of states, 2 runs (10 atoms, 363 k-points, 1,600-point k-mesh for the density of states, spin-polarised): 36 to 44 s each on 16 vCPUs (AMD EPYC)."]}}